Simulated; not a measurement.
{"series": "Ga through openings in monolayer 1H-MoSe₂", "what_changes": "the opening", "about": "These values are gathered from the members' own records, and the series may have further members that aren't given here. A pair of members is compared in the methods that have both. The methods disagree on it if two put it in opposite orders, each by more than any stated margin, and it's otherwise too close to tell if one is within that margin. Signs are counted likewise. A percentage is null where the mean size is within the margin. Agreement between methods doesn't show that they're right.", "quantities": [{"quantity": "the barrier for one neutral atom to pass through, from where it lands on the upper face (0 where it falls into the opening; a low one can hide a deep trap, as it leaves out the energy to get away), in eV", "methods_and_checks": ["Plane-wave PAW DFT in our DFT code, on a neutral, free-standing sheet. r²SCAN+rVV10 (in TaS₂ and NbS₂, rev-vdW-DF2) relaxed the minima and paths, which the learned potential PET-MAD-S 1.6 proposed, and the other functionals are single points at its structures. The barriers are unchecked, as we found no measured one for a metal's passage through a known opening. Against related measurements, mostly on supported sheets or bulk crystals, r²SCAN+rVV10 missed two of our marks. Taking a top under the free atom's energy plus 0.3 eV as passable, it gave 4 of 5 reported outcomes (3 of them inferred with DFT's help), but not the only one that was blocked, Au at bilayer silica. For K on graphene it gave a binding 46% (0.46 eV) stronger, and a height just over 7% lower, than those on graphite, against marks of 25% and 7%. It met our marks on 6 bond lengths in graphene's holes (1.2% off on average; 4 are EXAFS fits of N-doped carbon powders) and on adatoms' sites and magnetism (5 of 6 right, but not Co's site). The search can miss a lower path or minimum. A second one, with other random starts and twice the effort, moved 5 of 58 random cases' barriers by over 0.1 eV: one down by 0.4 eV (53%), and four up by 8 to 14%. Another learned potential led DFT to a barrier over 0.1 eV lower in 2 of 27 (by 4 to 5%), and to such a deeper minimum in 1 of 28 (by 7% of its binding). Cells about twice as large moved 10 barriers by 0.05 eV on average (1.5% of their mean, but 45% of the smallest), and their binding energies by up to 7%, though the cases that depend most on the k-mesh weren't among them. In 4 cases VASP, on the same structures, differed by up to 0.02 eV in the barrier (at most 8%) and up to 0.13 eV in the binding energy (29% of that one)."], "members": [{"member": "O in place of one Se of the upper face", "r²SCAN+rVV10": 3.62, "HSE06+rVV10": 3.38, "rev-vdW-DF2": 3.83, "RPBE": 3.81}, {"member": "no defect", "r²SCAN+rVV10": 3.15, "HSE06+rVV10": 2.93, "rev-vdW-DF2": 3.41, "RPBE": 3.53}, {"member": "one Mo vacancy", "note": "From above the atom relaxes as far as it does from below, so no barrier was found on the way in. What holds it back is the depth of its minimum. In r²SCAN+rVV10 the opening holds the atom 4.0 eV more tightly than the perfect sheet does, so getting away costs more than passing.", "r²SCAN+rVV10": 0.0}, {"member": "one Se vacancy in the upper face", "note": "In r²SCAN+rVV10 the cell's moment is 3 μB at the upper landing and 1 at the top, so the barrier assumes that the spin changes freely on the way.", "r²SCAN+rVV10": 3.73, "HSE06+rVV10": 3.8, "rev-vdW-DF2": 3.64, "RPBE": 3.7}, {"member": "two Se vacancies, one in each face and as close as they can be", "r²SCAN+rVV10": 2.01, "HSE06+rVV10": 1.78, "rev-vdW-DF2": 2.4, "RPBE": 2.6}, {"member": "a vacancy of one Mo and three of its Se neighbours (cut from the upper face)", "note": "From below the atom can stop at a height of -2.7 Å, but a way that never rises more than 0.1 eV above that leads on to a minimum that is 0.56 eV lower, in r²SCAN+rVV10 on the coarser k-mesh. So that minimum is taken as the landing. A trap lies on the path, out of which the atom has to climb about 0.4 eV in r²SCAN+rVV10, more than the barrier from above. On the way from below the atom meets a trap, out of which it has to climb about 0.8 eV in r²SCAN+rVV10, more than the barrier from that side. In r²SCAN+rVV10 the opening holds the atom 2.0 eV more tightly than the perfect sheet does, so getting away costs more than passing. The top is a crossing of two electronic states, and not a smooth saddle. Other functionals would put that crossing elsewhere, so their single points there are probably too low.", "r²SCAN+rVV10": 0.14, "HSE06+rVV10": 0.07, "rev-vdW-DF2": 0.15, "RPBE": 0.2}, {"member": "two neighbouring empty Se columns", "note": "In r²SCAN+rVV10 the opening holds the atom 2.1 eV more tightly than the perfect sheet does, so getting away costs more than passing.", "r²SCAN+rVV10": 0.12, "HSE06+rVV10": 0.08, "rev-vdW-DF2": 0.15, "RPBE": 0.2}, {"member": "a vacancy of one Mo and all its six Se neighbours", "note": "From above the atom relaxes as far as it does from below, so no barrier was found on the way in. What holds it back is the depth of its minimum. Another drop stopped further out, at a height of 2.6 Å and 2.4 eV higher in r²SCAN+rVV10, and the hop in from there wasn't climbed. In r²SCAN+rVV10 the opening holds the atom 4.2 eV more tightly than the perfect sheet does, so getting away costs more than passing. ", "r²SCAN+rVV10": 0.0}], "agreement": {"margin": 0.1, "all methods": {"on_each_member's_sign": {"agree": 4, "disagree": 0, "too_close_to_tell": 2}, "on_each_pair's_order": {"agree": 13, "disagree": 1, "too_close_to_tell": 1}}, "HSE06+rVV10 against r²SCAN+rVV10": {"on_each_member's_sign": {"agree": 4, "disagree": 0, "too_close_to_tell": 2}, "on_each_pair's_order": {"agree": 14, "disagree": 0, "too_close_to_tell": 1}, "mean_difference": -0.122, "mean_absolute_difference_as_percent_of_the_mean_size": 6.8, "mean_absolute_difference_in_changes_between_members_as_percent_of_their_mean_size": 7.7}, "rev-vdW-DF2 against r²SCAN+rVV10": {"on_each_member's_sign": {"agree": 6, "disagree": 0}, "on_each_pair's_order": {"agree": 13, "disagree": 1, "too_close_to_tell": 1}, "mean_difference": 0.135, "mean_absolute_difference_as_percent_of_the_mean_size": 7.8, "mean_absolute_difference_in_changes_between_members_as_percent_of_their_mean_size": 11.2}, "RPBE against r²SCAN+rVV10": {"on_each_member's_sign": {"agree": 6, "disagree": 0}, "on_each_pair's_order": {"agree": 13, "disagree": 1, "too_close_to_tell": 1}, "mean_difference": 0.212, "mean_absolute_difference_as_percent_of_the_mean_size": 10.4, "mean_absolute_difference_in_changes_between_members_as_percent_of_their_mean_size": 14.1}}}, {"quantity": "the atom's binding energy in the deepest minimum that was found at the opening with the sheet's atoms in their places, from the free atom (positive where it binds), in eV", "methods_and_checks": ["Plane-wave PAW DFT in our DFT code, on a neutral, free-standing sheet. r²SCAN+rVV10 (in TaS₂ and NbS₂, rev-vdW-DF2) relaxed the minima and paths, which the learned potential PET-MAD-S 1.6 proposed, and the other functionals are single points at its structures. The barriers are unchecked, as we found no measured one for a metal's passage through a known opening. Against related measurements, mostly on supported sheets or bulk crystals, r²SCAN+rVV10 missed two of our marks. Taking a top under the free atom's energy plus 0.3 eV as passable, it gave 4 of 5 reported outcomes (3 of them inferred with DFT's help), but not the only one that was blocked, Au at bilayer silica. For K on graphene it gave a binding 46% (0.46 eV) stronger, and a height just over 7% lower, than those on graphite, against marks of 25% and 7%. It met our marks on 6 bond lengths in graphene's holes (1.2% off on average; 4 are EXAFS fits of N-doped carbon powders) and on adatoms' sites and magnetism (5 of 6 right, but not Co's site). The search can miss a lower path or minimum. A second one, with other random starts and twice the effort, moved 5 of 58 random cases' barriers by over 0.1 eV: one down by 0.4 eV (53%), and four up by 8 to 14%. Another learned potential led DFT to a barrier over 0.1 eV lower in 2 of 27 (by 4 to 5%), and to such a deeper minimum in 1 of 28 (by 7% of its binding). Cells about twice as large moved 10 barriers by 0.05 eV on average (1.5% of their mean, but 45% of the smallest), and their binding energies by up to 7%, though the cases that depend most on the k-mesh weren't among them. In 4 cases VASP, on the same structures, differed by up to 0.02 eV in the barrier (at most 8%) and up to 0.13 eV in the binding energy (29% of that one)."], "members": [{"member": "O in place of one Se of the upper face", "r²SCAN+rVV10": 1.86, "HSE06+rVV10": 1.98, "rev-vdW-DF2": 1.68, "RPBE": 0.97}, {"member": "no defect", "r²SCAN+rVV10": 1.25, "HSE06+rVV10": 1.35, "rev-vdW-DF2": 1.12, "RPBE": 0.58}, {"member": "one Mo vacancy", "r²SCAN+rVV10": 5.25, "HSE06+rVV10": 5.74, "rev-vdW-DF2": 4.49, "RPBE": 3.93}, {"member": "one Se vacancy in the upper face", "r²SCAN+rVV10": 2.72, "HSE06+rVV10": 3.04, "rev-vdW-DF2": 2.25, "RPBE": 1.66}, {"member": "two Se vacancies, one in each face and as close as they can be", "r²SCAN+rVV10": 2.41, "HSE06+rVV10": 2.64, "rev-vdW-DF2": 2.29, "RPBE": 1.7}, {"member": "a vacancy of one Mo and three of its Se neighbours (cut from the upper face)", "note": "The top is a crossing of two electronic states, and not a smooth saddle. Other functionals would put that crossing elsewhere, so their single points there are probably too low.", "r²SCAN+rVV10": 3.29, "HSE06+rVV10": 3.37, "rev-vdW-DF2": 2.9, "RPBE": 2.41}, {"member": "two neighbouring empty Se columns", "r²SCAN+rVV10": 3.31, "HSE06+rVV10": 3.61, "rev-vdW-DF2": 2.97, "RPBE": 2.24}, {"member": "a vacancy of one Mo and all its six Se neighbours", "r²SCAN+rVV10": 5.5, "HSE06+rVV10": 5.4, "rev-vdW-DF2": 5.25, "RPBE": 4.82}], "agreement": {"margin": 0.1, "all methods": {"on_each_member's_sign": {"agree": 8, "disagree": 0}, "on_each_pair's_order": {"agree": 25, "disagree": 2, "too_close_to_tell": 1}}, "HSE06+rVV10 against r²SCAN+rVV10": {"on_each_member's_sign": {"agree": 8, "disagree": 0}, "on_each_pair's_order": {"agree": 26, "disagree": 1, "too_close_to_tell": 1}, "mean_difference": 0.193, "mean_absolute_difference_as_percent_of_the_mean_size": 6.8, "mean_absolute_difference_in_changes_between_members_as_percent_of_their_mean_size": 12.1}, "rev-vdW-DF2 against r²SCAN+rVV10": {"on_each_member's_sign": {"agree": 8, "disagree": 0}, "on_each_pair's_order": {"agree": 26, "disagree": 0, "too_close_to_tell": 2}, "mean_difference": -0.33, "mean_absolute_difference_as_percent_of_the_mean_size": 10.3, "mean_absolute_difference_in_changes_between_members_as_percent_of_their_mean_size": 13.8}, "RPBE against r²SCAN+rVV10": {"on_each_member's_sign": {"agree": 8, "disagree": 0}, "on_each_pair's_order": {"agree": 26, "disagree": 0, "too_close_to_tell": 2}, "mean_difference": -0.91, "mean_absolute_difference_as_percent_of_the_mean_size": 28.4, "mean_absolute_difference_in_changes_between_members_as_percent_of_their_mean_size": 15.1}}}]}